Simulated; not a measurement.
{"formula": "WO2F2", "space_group": "Cc", "property": "band gap", "method": {"name": "HSE06, without phonons or spin–orbit coupling, but for the values that name the coupling", "program": "dft", "known_error": "In our tests on 25 oxides of early transition metals to which it gave 2 to 4 eV, HSE06 missed the measured gap, mostly an edge of absorption, by 0.4 eV on average, and was usually too wide."}, "notes": ["HSE06's band edges were sought on its k-mesh, at points where the ground state's bands lie at or near their edges, and where its own levels pointed to a narrower gap. So a place that symmetry doesn't fix is usually taken from those bands, and is only rough.", "The change that spin–orbit coupling makes to the gap is from HSE06 made self-consistent with it.", "Coordinates of k are in the reciprocal axes of the conventional cell."], "structure": {"cell": {"a": 9.165, "b": 3.885, "c": 7.659, "beta": 114.66}, "sites": [["W", "4a", 0, 0.0606, 0], ["O", "4a", 0.0001, 0.0071, 0.2282], ["O", "4a", 0, 0.4917, 0.4801], ["F", "4a", 0.2183, 0.0084, 0.575], ["F", "4a", 0.2818, 0.4904, 0.857]], "relaxed_in": "r²SCAN+rVV10", "starting_structure": "a calculated one from the Open Quantum Materials Database"}, "values": {"band_gap_eV": 3.86, "gap_type": "indirect", "valence_top_at": "zone-boundary point k = (0.5, 0.5, 0)", "conduction_bottom_at": "Γ", "least_direct_gap_eV": 4.72, "least_direct_gap_at": "near k = (0, 0.52, 0)", "band_gap_with_spin_orbit_eV": 3.8, "least_direct_gap_with_spin_orbit_eV": 4.67}, "ground_state": {"method": "r²SCAN+rVV10", "program": "dft", "energy_above_hull_meV_per_atom": 0, "band_gap_eV": 2.9, "band_gap_with_spin_orbit_eV": 2.83, "magnetic_order": "none"}, "run_times": {"this_property": ["HSE06 single point with band energies, 2 runs (10 atoms): 10 s (30 k-points, bands at 3 k-points) and 19 s (81 k-points, bands at 6 k-points) on 16 vCPUs (AMD EPYC).", "HSE06+SOC single point with band energies (10 atoms, 30 k-points, bands at 3 k-points): 43 s on 16 vCPUs (AMD EPYC).", "Together these used 19 vCPU-minutes."]}}